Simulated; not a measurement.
{"material": "amorphous SiO₂/largely crystalline HfO₂ with an oxide layer of 75% Gd and 25% Li", "family": "dipole layers between amorphous silica and largely crystalline hafnia", "design": {"dopant": "Gd", "codopant": "Li", "share": 25}, "added_cations_1e14_per_cm2": {"Gd": 5.44, "Li": 1.81}, "method": "Learned potentials made this structure. NEP89 quenched the two films, and PET-MAD relaxed them, and then, with every mass set to 25 u, melted the middle of the stack at 5000 K, held it at 3200 K for 4.5 ps, cooled it to 1400 K in 9 ps and then to 100 K, and relaxed it. r²SCAN in VASP at 420 eV (PAW, Γ point, dipole correction) then relaxed it for up to 12 steps, towards 0.12 eV/Å. Atoms tagged 0 stayed where the potentials put them, and those tagged 2 moved as one body. A threshold shift is the vacuum step of a blank, which is the same stack with a layer of HfO₂, less this stack's. The learned potential is poor for open 4f shells, so it melted Y in place of Gd, and only the DFT relaxation tells the two apart. There Gd is trivalent, with its 4f electrons held in the core, so their levels are left out of the gap. Our DFT code has no PAW file of Eu, Gd or Yb with 4f in the core, so VASP calculated these cells. The undoped ones are our DFT code's.", "check_against_measurements": "This method missed its check: for six elements, differences between mean shifts were 0.32 V off, where 0.25 was allowed and predicting no change gives 0.44. That supports a large change's direction, and not its size. The other quantities are unchecked. Measured with Gd alone, in other stacks: about −0.35 V from a cap of unknown dose, though +0.11 V without the gate's silicon overlayer (Caraveo-Frescas et al., Applied Physics Letters, 2012). No measured shift was compared for Li.", "limits": "There is no silicon channel, gate metal or fixed charge, and the layer was put at the interface by hand. The potentials have no explicit long-range electrostatics. PET-MAD's energies favour large dipoles more than r²SCAN's do, so it probably exaggerates differences between layers. The slab's free faces can set its gap. The melt's height is fixed by an assumed volume for each oxide, which the added thickness mostly repeats.", "note": "This is one small glass. Its step scatters from glass to glass by 0.6 to 1.2 V, depending on the layer, so only the mean of many is a prediction. A state's shares are of its weight inside VASP's PAW spheres, and another division would give other shares.", "zero_of_the_shifts": "The blank only adds HfO₂ to HfO₂, which should shift nothing, yet its vacuum step lies 0.26 ± 0.05 V from that of the stack with no layer, for an unknown cause. So the zero of these shifts is unsure by about that much, and those from the blank were mostly more negative than the measured ones.", "threshold_shift_of_all_cells_V": {"mean": -0.629, "standard_error": 0.085, "cells": 126, "mean_from_the_stack_with_no_layer": -0.366}, "r2SCAN": {"vacuum_step_hafnia_less_silica_eV": -1.965, "slab_gap_eV": 4.008, "highest_filled_state_shares": {"Si": 0.0, "O": 0.97, "Hf": 0.01, "Li": 0.0, "Gd": 0.03}, "lowest_empty_state_shares": {"Si": 0.0, "O": 0.14, "Hf": 0.85, "Li": 0.0, "Gd": 0.0}, "threshold_shift_V": -0.118, "largest_force_left_eV_per_angstrom": 0.225, "dopants": {"Gd": {"effective_coordination_number": 5.35, "oxygen_bond_angstrom": 2.324, "share_of_its_oxygens_on_Si": 0.38, "share_of_its_oxygens_on_Hf": 0.75}, "Li": {"effective_coordination_number": 2.91, "oxygen_bond_angstrom": 1.987, "share_of_its_oxygens_on_Si": 0.71, "share_of_its_oxygens_on_Hf": 0.43}}, "Si_O_Si_bridges": 42, "oxygens_on_one_Si": 12, "O_O_bonds": 0}, "structure_from_the_learned_potentials": {"cell_angstrom": [10.5, 10.5, 29.0], "elements": "Si Si Si O O Si O Si O O O O O Si O Si O Si O O O Si O O Si O O O O O Si Si Si O Si Si O Si O O O O Si O Si O O O O O Si Si O O O Si Si O O O Si O O Si O O O O O O O O Hf O O O Hf O O O O O O O O O O O Hf Hf O O O O Hf O Hf Hf Hf Hf Hf O O O O Hf O Hf O Hf Hf O O O O Hf O O Hf O Hf Hf Hf O O Hf Hf O Hf Hf O O O O Hf O O O O O O O O O Li Gd Gd Gd Gd O O O O O O Li Gd O O O Gd O", "tags": "100000100111101010100010000011111100110000011010001111111110111101101000122212212212222111111221112121211212122211211122211221112212212111221221111111111111111111", "positions_angstrom": [[4.338, 5.182, 11.784], [4.351, 6.326, 8.93], [2.448, 8.462, 8.081], [2.838, 4.144, 6.241], [7.627, 9.33, 5.383], [5.653, 1.527, 7.83], [5.232, 0.663, 9.107], [7.677, 0.293, 6.078], [6.146, 0.677, 6.511], [10.25, 4.618, 12.903], [5.871, 5.718, 12.018], [3.898, 6.107, 10.494], [6.18, 7.791, 15.466], [7.079, 5.138, 6.184], [3.565, 5.342, 13.208], [1.261, 4.443, 6.491], [2.002, 4.028, 10.379], [0.442, 7.311, 6.432], [3.988, 9.747, 10.993], [1.574, 8.473, 6.698], [0.241, 3.421, 5.69], [9.214, 2.897, 6.006], [5.853, 10.219, 12.778], [8.537, 1.519, 5.347], [8.112, 7.9, 6.013], [5.745, 7.101, 8.772], [7.882, 7.853, 7.634], [10.353, 6.924, 7.883], [9.949, 3.834, 10.239], [0.349, 10.492, 11.461], [0.092, 7.574, 9.395], [9.426, 10.192, 10.688], [7.486, 5.79, 11.688], [0.421, 6.197, 10.195], [7.291, 6.694, 8.623], [4.309, 4.074, 6.92], [5.695, 4.599, 19.914], [4.339, 9.638, 12.585], [3.362, 9.729, 8.429], [4.557, 2.524, 7.232], [8.149, 4.062, 5.622], [8.451, 0.153, 7.496], [8.473, 1.536, 8.364], [9.544, 8.68, 10.023], [3.826, 0.154, 9.685], [7.405, 5.312, 7.775], [1.449, 8.438, 9.343], [3.285, 7.091, 7.995], [7.002, 2.208, 8.434], [9.685, 7.836, 5.579], [6.45, 6.297, 16.143], [9.471, 3.746, 11.801], [7.789, 6.432, 10.164], [4.167, 3.539, 11.498], [9.705, 2.198, 12.2], [7.347, 0.313, 13.022], [0.509, 1.273, 12.451], [9.165, 0.954, 9.701], [0.379, 0.86, 14.016], [4.376, 4.826, 8.354], [2.78, 2.788, 11.025], [7.924, 4.224, 11.713], [3.289, 10.461, 13.504], [0.698, 4.66, 9.677], [0.984, 4.418, 8.111], [2.996, 1.522, 10.024], [4.213, 8.148, 13.172], [9.368, 2.627, 7.604], [8.205, 10.284, 11.744], [7.318, 6.586, 5.449], [1.026, 5.926, 5.853], [5.529, 4.662, 5.994], [1.3, 9.951, 19.514], [3.865, 6.379, 21.83], [6.352, 1.132, 23.59], [3.865, 9.878, 21.832], [6.422, 2.715, 19.364], [6.395, 6.379, 21.633], [1.148, 6.375, 21.654], [5.604, 2.592, 17.595], [6.352, 4.63, 23.587], [3.553, 1.125, 23.65], [8.586, 8.835, 16.622], [8.792, 8.126, 23.653], [1.107, 4.625, 23.61], [6.352, 8.135, 23.583], [9.122, 2.872, 21.838], [7.72, 0.878, 19.301], [6.385, 9.923, 19.566], [6.736, 9.767, 15.977], [5.151, 8.084, 19.94], [0.003, 4.621, 19.996], [2.364, 1.141, 18.928], [6.394, 9.886, 21.629], [2.404, 6.376, 23.233], [9.209, 3.783, 15.775], [1.287, 6.288, 19.536], [9.316, 4.689, 17.643], [10.24, 1.123, 22.133], [9.391, 1.339, 18.117], [7.645, 9.877, 23.218], [5.78, 6.533, 17.651], [1.149, 9.877, 21.652], [3.122, 9.674, 16.543], [2.481, 4.687, 19.262], [2.404, 2.874, 23.233], [8.195, 3.185, 18.381], [10.237, 4.623, 22.136], [8.041, 0.89, 16.528], [7.645, 6.376, 23.22], [2.404, 9.876, 23.234], [9.122, 9.874, 21.836], [2.306, 8.165, 19.106], [5.615, 9.724, 17.71], [6.397, 2.875, 21.63], [1.404, 3.016, 19.536], [10.196, 9.812, 18.384], [7.664, 8.352, 19.458], [7.645, 2.873, 23.219], [3.552, 8.126, 23.649], [4.983, 4.628, 22.114], [3.299, 4.996, 15.136], [6.484, 6.452, 19.546], [1.149, 2.87, 21.651], [3.868, 2.877, 21.834], [9.243, 7.926, 18.343], [9.816, 9.99, 15.323], [3.096, 2.887, 15.656], [4.982, 8.13, 22.112], [4.985, 1.128, 22.113], [3.299, 6.828, 15.963], [1.108, 8.127, 23.61], [8.791, 4.623, 23.651], [1.306, 4.966, 15.18], [10.238, 8.126, 22.135], [8.079, 6.001, 16.229], [0.0, 1.287, 19.972], [8.277, 6.001, 18.851], [1.109, 1.128, 23.61], [8.795, 1.122, 23.652], [0.14, 0.909, 16.501], [9.122, 6.375, 21.841], [3.551, 4.627, 23.648], [0.349, 8.379, 14.808], [4.18, 1.432, 14.141], [0.738, 2.797, 15.411], [9.739, 6.006, 14.408], [4.013, 8.045, 17.692], [3.935, 1.21, 17.092], [5.199, 1.119, 19.985], [0.288, 3.1, 17.837], [0.123, 6.375, 17.845], [5.649, 5.043, 15.449], [7.28, 1.808, 13.6], [8.149, 6.591, 12.919], [5.818, 7.224, 13.537], [2.606, 8.648, 14.711], [8.018, 9.905, 14.263], [10.445, 7.964, 20.056], [5.51, 0.817, 15.491], [6.987, 2.64, 15.614], [1.875, 2.172, 12.258]]}, "structure_after_r2SCAN": {"cell_angstrom": [10.5, 10.5, 29.0], "elements": "Si Si Si O O Si O Si O O O O O Si O Si O Si O O O Si O O Si O O O O O Si Si Si O Si Si O Si O O O O Si O Si O O O O O Si Si O O O Si Si O O O Si O O Si O O O O O O O O Hf O O O Hf O O O O O O O O O O O Hf Hf O O O O Hf O Hf Hf Hf Hf Hf O O O O Hf O Hf O Hf Hf O O O O Hf O O Hf O Hf Hf Hf O O Hf Hf O Hf Hf O O O O Hf O O O O O O O O O Li Gd Gd Gd Gd O O O O O O Li Gd O O O Gd O", "tags": "100000100111101010100010000011111100110000011010001111111110111101101000122212212212222111111221112121211212122211211122211221112212212111221221111111111111111111", "positions_angstrom": [[4.351, 5.146, 11.727], [4.351, 6.326, 8.93], [2.448, 8.462, 8.081], [2.838, 4.144, 6.241], [7.627, 9.33, 5.383], [5.653, 1.527, 7.83], [5.243, 0.658, 9.107], [7.677, 0.293, 6.078], [6.146, 0.677, 6.511], [10.279, 4.555, 12.818], [5.895, 5.626, 11.932], [3.88, 6.103, 10.481], [6.284, 7.65, 15.336], [7.079, 5.138, 6.184], [3.574, 5.303, 13.139], [1.261, 4.443, 6.491], [1.974, 4.001, 10.407], [0.442, 7.311, 6.432], [3.977, 9.718, 10.946], [1.574, 8.473, 6.698], [0.241, 3.421, 5.69], [9.214, 2.897, 6.006], [5.899, 10.246, 12.615], [8.537, 1.519, 5.347], [8.112, 7.9, 6.013], [5.745, 7.101, 8.772], [7.882, 7.853, 7.634], [10.353, 6.924, 7.883], [9.932, 3.783, 10.171], [0.43, 10.44, 11.293], [0.109, 7.536, 9.386], [9.474, 10.154, 10.584], [7.506, 5.702, 11.637], [0.414, 6.163, 10.193], [7.291, 6.694, 8.623], [4.309, 4.074, 6.92], [5.855, 4.429, 19.717], [4.418, 9.578, 12.503], [3.362, 9.729, 8.429], [4.557, 2.524, 7.232], [8.149, 4.062, 5.622], [8.451, 0.153, 7.496], [8.473, 1.536, 8.364], [9.541, 8.639, 9.956], [3.831, 0.152, 9.664], [7.405, 5.312, 7.775], [1.468, 8.396, 9.355], [3.285, 7.091, 7.995], [7.002, 2.208, 8.434], [9.685, 7.836, 5.579], [6.554, 6.14, 15.975], [9.492, 3.67, 11.738], [7.812, 6.392, 10.147], [4.194, 3.504, 11.43], [9.789, 2.131, 12.134], [7.409, 0.259, 12.902], [0.576, 1.175, 12.328], [9.218, 0.957, 9.661], [0.421, 0.662, 13.852], [4.376, 4.826, 8.354], [2.798, 2.766, 10.991], [7.94, 4.134, 11.664], [3.356, 10.348, 13.457], [0.69, 4.631, 9.669], [0.984, 4.418, 8.111], [2.986, 1.516, 9.972], [4.392, 8.071, 13.052], [9.368, 2.627, 7.604], [8.264, 10.23, 11.636], [7.318, 6.586, 5.449], [1.026, 5.926, 5.853], [5.529, 4.662, 5.994], [1.43, 9.775, 19.286], [4.045, 6.206, 21.592], [6.532, 0.96, 23.351], [4.045, 9.706, 21.594], [6.582, 2.551, 19.164], [6.574, 6.207, 21.394], [1.327, 6.202, 21.416], [5.743, 2.458, 17.424], [6.531, 4.458, 23.349], [3.732, 0.952, 23.412], [8.689, 8.659, 16.418], [8.972, 7.954, 23.415], [1.286, 4.453, 23.372], [6.532, 7.963, 23.344], [9.301, 2.699, 21.6], [7.872, 0.714, 19.099], [6.549, 9.768, 19.352], [6.854, 9.629, 15.816], [5.325, 7.922, 19.744], [0.144, 4.452, 19.772], [2.486, 0.98, 18.764], [6.574, 9.713, 21.39], [2.583, 6.204, 22.995], [9.338, 3.64, 15.64], [1.416, 6.124, 19.312], [9.477, 4.514, 17.496], [10.419, 0.951, 21.895], [9.531, 1.18, 17.919], [7.824, 9.704, 22.979], [5.902, 6.331, 17.488], [1.328, 9.704, 21.414], [3.191, 9.505, 16.41], [2.595, 4.518, 19.027], [2.583, 2.702, 22.995], [8.331, 3.014, 18.175], [10.416, 4.451, 21.897], [8.187, 0.71, 16.361], [7.824, 6.204, 22.982], [2.583, 9.704, 22.996], [9.301, 9.702, 21.598], [2.431, 7.976, 18.963], [5.736, 9.608, 17.53], [6.576, 2.702, 21.392], [1.553, 2.84, 19.317], [10.336, 9.628, 18.161], [7.797, 8.188, 19.2], [7.824, 2.701, 22.981], [3.732, 7.954, 23.411], [5.163, 4.456, 21.876], [3.404, 4.844, 15.039], [6.653, 6.286, 19.335], [1.329, 2.698, 21.413], [4.047, 2.705, 21.596], [9.378, 7.761, 18.115], [9.89, 9.871, 15.158], [3.242, 2.738, 15.464], [5.162, 7.957, 21.873], [5.164, 0.956, 21.875], [3.418, 6.662, 15.863], [1.288, 7.955, 23.372], [8.97, 4.451, 23.413], [1.437, 4.836, 15.094], [10.417, 7.954, 21.897], [8.173, 5.834, 16.093], [0.14, 1.103, 19.756], [8.44, 5.83, 18.681], [1.288, 0.955, 23.372], [8.974, 0.95, 23.414], [0.266, 0.752, 16.327], [9.302, 6.203, 21.603], [3.73, 4.455, 23.41], [0.396, 8.238, 14.65], [4.261, 1.363, 14.016], [0.851, 2.663, 15.178], [9.843, 5.996, 14.343], [4.16, 7.897, 17.554], [4.065, 1.048, 16.924], [5.362, 0.954, 19.769], [0.423, 2.924, 17.65], [0.254, 6.216, 17.62], [5.758, 4.886, 15.278], [7.406, 1.752, 13.475], [8.13, 6.502, 12.891], [6.026, 7.174, 13.388], [2.69, 8.446, 14.574], [8.076, 9.799, 14.102], [10.57, 7.787, 19.83], [5.645, 0.659, 15.313], [7.106, 2.588, 15.481], [1.938, 2.101, 12.244]]}, "run_times": ["melt and quench of 2 cells with the learned potential PET-MAD, 64 runs (162 atoms): 2,185 to 7,418 s each on 4 vCPUs (AMD EPYC, Intel Xeon).", "r²SCAN relaxation in VASP, 126 runs (162 atoms): 1,263 to 5,955 s each on 16 vCPUs (AMD EPYC, Intel Xeon).", "HSE06 single point in VASP, 4 runs (162 atoms): 1,555 to 2,656 s each on 16 vCPUs (AMD EPYC)."]}